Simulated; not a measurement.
{"material": "Im-3m Nb(110) on I4/mcm TiSb₂(110)", "family": "joints between two conductors", "design": {"substrate": "TiSb2", "film": "Nb", "fit": 1}, "method": "One abrupt interface between two stoichiometric slabs in vacuum, at 0 K, with the film strained to the substrate. Indices are on the axes of each space group's standard setting. Each crystal was relaxed beforehand in r²SCAN+rVV10 in VASP. The learned potential PET-MAD ranked its faces and endings, and with D3 chose the arrangement, and but for magnetic metals and some other magnets set the film's thinning and inner displacements and each slab's far face, which DFT holds as they are. r²SCAN+rVV10 in our DFT code (PAW, 480 eV, dipole correction) relaxed up to 6 Å on each side of the interface, and the same atoms of each slab alone, for up to three pairs of endings. The values are those of the pair with the highest work of separation less the cost of its two cuts, which is the potential's less what the bare slabs gain in DFT.", "check_against_measurements": {"summary": "The works were compared with published values for 30 pairs. The 6 pairs of solid elements, whose values rest on estimated surface energies, were 0.27 J/m² off (root mean square), but the 24 of a metal on a carbide, nitride or boride, mostly measured as liquid drops and then raised by 28% (the median by which the solid metals' calculated surface energies exceed their liquids' measured surface tensions), were 1.3 J/m² too high on average, and their differences hardly beat predicting none (1.15 against 1.26 J/m²). The work functions of 41 faces, nearly all of elements, were 0.31 eV off, and 0.11 eV too low on average. Works between other compounds, and the distance, are unchecked. About a fifth of the library was added after this comparison: most of its magnets, ordered alloys and semimetals, every crystal of over 24 atoms, and those with Pr, Nd or a noble gas.", "properties": {"work of separation": {"bar": "missed, with an error in a change of 1.18 J/m², against a bar of 0.45 and 1.44 for predicting no change", "least_change_taken_as_resolved": "1.45 J/m²"}, "contact potential": {"bar": "missed, with an error in a change of 0.41 eV, against a bar of 0.30 and 0.82 for predicting no change", "least_change_taken_as_resolved": "0.45 eV"}}}, "warnings": ["Nothing tests how far the two crystals would react in time, or whether this interface could be grown. Other faces, endings or oxygen contents can give very different values."], "substrate": {"formula": "TiSb2", "space_group": "I4/mcm", "lattice_lengths_A": [6.677, 6.677, 5.785], "face": "(110)", "cells_in_the_ending": 1, "outer_planes_before_relaxing": "Sb, Ti₂ at 0.9 Å, Sb at 1.9 Å", "on_the_relaxed_bare_face": "each element's outermost atom lies at a depth of 0.0 Å for Sb and 1.1 Å for Ti", "bare_work_function_eV": 4.66}, "film": {"formula": "Nb", "space_group": "Im-3m", "lattice_lengths_A": [3.294, 3.294, 3.294], "face": "(110)", "cells_in_the_ending": 1, "outer_planes_before_relaxing": "Nb, Nb at 2.3 Å", "note": "The lattice lengths are the unstrained crystal's, and the bare levels the strained film's.", "bare_work_function_eV": 4.66}, "fit": "7 cells of Nb(110) on 2 of TiSb₂(110), with [1-1-3] along [1-1-1], in 54.6 Å² and 71 atoms; the film is strained by +3.5% and −1.7% in the plane and −0.9% along its normal", "values": {"work_of_separation_J_per_m2": 3.32, "shortest_distance_across_A": 2.69, "contact_potential_eV": -0.0}, "standard_errors": {}, "definitions": {"work_of_separation_J_per_m2": "The energy to part the interface into two relaxed slabs, with the film still strained.", "shortest_distance_across_A": "The shortest distance between an atom of the substrate and one of the film.", "contact_potential_eV": "The film's work function less the substrate's, on the bare faces that join."}, "search": ["the learned potential PET-MAD, with D3's dispersion, relaxed 32 placings of 2 pairs of endings, and has a work of separation of 3.39 J/m² for this one", "TiSb₂ ends, before relaxing and in one cell of its face, in Sb, Ti₂ at 0.9 Å, Sb at 1.9 Å"], "other_endings": ["in the same DFT with TiSb₂ ending in Sb₂, Sb at 1.4 Å, Ti₂ at 2.4 Å, which ranks 0.61 J/m² behind: contact potential −0.34 eV and work of separation 2.76 J/m², with a bare work function of 5.00 eV for TiSb₂ and Nb–Sb nearest across (its joined cell's furthest atom, of Sb, moved 0.35 Å)"], "bonding": "shortest distance across 2.69 Å (Nb–Sb, the film's atom first); contacts within 1.17 times their covalent radii and 0.7 Å of both atoms' shortest: Nb–Sb 20.1 per nm² at 2.69–3.42 Å, Nb–Ti 22.0 per nm² at 2.94–3.74 Å", "structure": {"cell_A": [[5.537, 0.0, 0.0], [0.506, 9.865, 0.0], [0.0, 0.0, 38.4]], "symbols": "Sb Sb Sb Ti Ti Sb Sb Sb Sb Ti Ti Sb Sb Sb Sb Ti Ti Sb Sb Sb Sb Ti Ti Sb Sb Sb Sb Ti Ti Sb Sb Sb Sb Ti Ti Sb Nb Nb Nb Nb Nb Nb Nb Nb Nb Nb Nb Nb Nb Nb Nb Nb Nb Nb Nb Nb Nb Nb Nb Nb Nb Nb Nb Nb Nb Nb Nb Nb Nb Nb Nb", "substrate_atoms": 36, "positions_from_the_learned_potential_A": [[2.22, 2.03, 7.38], [4.81, 0.45, 7.38], [5.04, 3.71, 8.67], [2.27, 3.7, 9.75], [0.75, 1.23, 9.75], [3.52, 1.23, 10.59], [3.81, 4.45, 12.08], [0.72, 2.95, 12.08], [3.52, 1.23, 13.52], [0.76, 1.23, 14.44], [2.27, 3.7, 14.44], [5.04, 3.7, 15.32], [2.3, 1.93, 16.79], [4.78, 0.4, 16.82], [5.04, 3.7, 18.25], [2.27, 3.7, 19.14], [0.93, 1.27, 19.21], [3.79, 1.43, 19.86], [5.25, 6.96, 7.38], [2.29, 5.38, 7.38], [2.53, 8.64, 8.67], [5.29, 8.63, 9.75], [3.78, 6.17, 9.75], [1.01, 6.17, 10.59], [1.3, 9.38, 12.08], [3.74, 7.88, 12.08], [1.01, 6.17, 13.52], [3.78, 6.17, 14.44], [5.29, 8.63, 14.44], [2.52, 8.63, 15.32], [5.29, 7.0, 16.82], [2.23, 5.48, 16.79], [2.52, 8.63, 19.01], [5.29, 8.63, 19.28], [3.6, 6.12, 19.21], [0.74, 5.96, 19.86], [5.04, 3.7, 31.02], [3.5, 4.4, 28.81], [5.04, 3.69, 26.48], [3.56, 4.37, 24.18], [5.03, 3.7, 21.6], [4.39, 6.52, 31.02], [2.85, 7.22, 28.81], [4.39, 6.51, 26.48], [2.85, 7.22, 24.19], [4.51, 6.53, 21.94], [3.75, 9.34, 31.02], [1.7, 0.17, 28.81], [3.75, 9.33, 26.48], [1.69, 0.17, 24.19], [3.68, 9.28, 21.82], [2.59, 2.29, 31.02], [1.05, 2.99, 28.81], [2.6, 2.28, 26.48], [0.98, 3.02, 24.18], [2.41, 2.32, 21.99], [1.95, 5.11, 31.02], [0.4, 5.81, 28.81], [1.95, 5.1, 26.48], [0.43, 5.81, 24.17], [2.13, 5.08, 21.99], [1.3, 7.93, 31.02], [5.29, 8.63, 28.81], [1.3, 7.92, 26.48], [5.29, 8.63, 24.19], [1.36, 7.98, 21.82], [0.15, 0.88, 31.02], [4.14, 1.58, 28.81], [0.15, 0.87, 26.48], [4.11, 1.57, 24.17], [5.57, 0.87, 21.94]], "relaxed_positions_A": [[2.22, 2.03, 7.38], [4.81, 0.45, 7.38], [5.04, 3.71, 8.67], [2.27, 3.7, 9.75], [0.75, 1.23, 9.75], [3.52, 1.23, 10.59], [3.81, 4.45, 12.08], [0.72, 2.95, 12.08], [3.52, 1.23, 13.52], [0.76, 1.23, 14.44], [2.27, 3.7, 14.44], [5.03, 3.7, 15.31], [2.32, 1.94, 16.78], [4.78, 0.42, 16.81], [5.04, 3.7, 18.26], [2.27, 3.7, 19.16], [0.92, 1.28, 19.2], [3.8, 1.43, 19.9], [5.25, 6.96, 7.38], [2.29, 5.38, 7.38], [2.53, 8.64, 8.67], [5.29, 8.63, 9.75], [3.78, 6.17, 9.75], [1.01, 6.17, 10.59], [1.3, 9.38, 12.08], [3.74, 7.88, 12.08], [1.01, 6.17, 13.52], [3.78, 6.17, 14.44], [5.29, 8.63, 14.44], [2.52, 8.63, 15.27], [5.29, 6.98, 16.81], [2.21, 5.46, 16.78], [2.52, 8.63, 18.99], [5.29, 8.63, 19.31], [3.61, 6.12, 19.2], [0.74, 5.97, 19.9], [5.04, 3.7, 31.06], [3.49, 4.4, 28.85], [5.04, 3.7, 26.52], [3.55, 4.38, 24.22], [5.04, 3.7, 21.68], [4.39, 6.52, 31.06], [2.85, 7.22, 28.85], [4.39, 6.52, 26.52], [2.85, 7.22, 24.23], [4.48, 6.54, 21.97], [3.74, 9.34, 31.06], [1.69, 0.18, 28.85], [3.75, 9.33, 26.52], [1.69, 0.17, 24.23], [3.7, 9.28, 21.86], [2.59, 2.3, 31.06], [1.05, 3.0, 28.85], [2.59, 2.29, 26.52], [0.99, 3.02, 24.22], [2.4, 2.32, 22.02], [1.95, 5.11, 31.06], [0.4, 5.81, 28.85], [1.95, 5.11, 26.52], [0.43, 5.81, 24.23], [2.13, 5.08, 22.02], [1.3, 7.93, 31.06], [5.29, 8.63, 28.85], [1.3, 7.93, 26.52], [5.29, 8.63, 24.24], [1.34, 7.98, 21.86], [0.15, 0.89, 31.06], [4.14, 1.59, 28.85], [0.15, 0.88, 26.52], [4.11, 1.59, 24.23], [5.59, 0.86, 21.97]], "largest_force_eV_per_A": 0.014}, "run_times": ["structure search with the learned potential PET-MAD and D3 (71 atoms): 93 s on 16 vCPUs (AMD EPYC).", "r²SCAN+rVV10 relaxation of a slab in our DFT code, 5 runs (35 to 71 atoms): 25 to 209 s each on 16 vCPUs (Intel Xeon).", "r²SCAN+rVV10 single point of a slab in our DFT code, 5 runs (35 to 71 atoms): 45 to 222 s each on 16 vCPUs (Intel Xeon)."]}